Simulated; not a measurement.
{"formula": "Li2AuSb", "space_group": "F-43m", "property": "orbital make-up of the electronic states", "method": {"name": "r²SCAN, with Löwdin's projections of the states", "program": "our DFT code", "known_error": "In our tests on 61 crystals, our DFT code and VASP agreed within 0.05 eV on a centre and 1 point on a share nine times in ten, but another choice of orbitals often changes a share by 10 to 60% of itself, and typically moves a centre by 0.1 eV, or by 0.3 for an early metal's d and 0.7 for a metal's p."}, "notes": ["Our DFT code projects the states on free atoms' orbitals, made orthogonal by Löwdin's method, and our own script averages over energy, so counts and shares are approximate.", "A shell's centre is the mean energy of the middle 80% of its filled states, over all its element's atoms, and its marks are the means around their 10% and 90% points. Its count includes its share of the bonds, so a formally empty shell has one too.", "Energies are from the Fermi level, and states are counted down to −12 eV, or −17 for Sb 5s and Sb 5p. A shell may have gaps between its marks, so its centre is a mean and needn't be a level. Weight in a distant band can pull a mark far out, and the centre too.", "Densities of states are of both spins, and are converged to about 5%, except beside narrow peaks and in dips. Those at the Fermi level are averaged over about 0.1 eV, so beside a steep edge they take in its tail.", "These states are calculated without spin–orbit coupling, which would split Au 5d and Sb 5p."], "caution": "Some of these results are doubtful; see the notes after them.", "values": {"filled_shells": {"Au 5d": {"electrons_per_atom": 9.8, "centre_eV": -5.73, "lower_mark_eV": -6.5, "upper_mark_eV": -4.2}, "Sb 5s": {"electrons_per_atom": 1.7, "centre_eV": -10.6, "lower_mark_eV": -11.6, "upper_mark_eV": -4.6}, "Sb 5p": {"electrons_per_atom": 4.3, "centre_eV": -4.02, "lower_mark_eV": -6.8, "upper_mark_eV": -1.5}}, "states_at_the_fermi_level_per_eV_per_atom": 0.049, "mean_states_per_eV_per_atom_in_ranges_from_the_fermi_level": {"−1.5 to 0 eV": 0.099, "−0.3 to 0 eV": 0.031, "0 to 0.3 eV": 0.067, "0 to 1.5 eV": 0.32}, "shares_at_the_fermi_level_percent": {"Sb 5p": 39, "Sb 5s": 13, "Au 5d": 8, "the rest": 40}, "states_at_the_fermi_level_per_eV_per_atom_of_its_element": {"Au 5d": 0.017, "Sb 5s": 0.026, "Sb 5p": 0.076}}, "structure": {"cell": {"a": 6.554}, "sites": [["Li", "4a", 0, 0, 0], ["Li", "4c", 0.25, 0.25, 0.25], ["Au", "4b", 0.5, 0.5, 0.5], ["Sb", "4d", 0.75, 0.75, 0.75]], "relaxed_in": "r²SCAN", "starting_structure": "a measured one from the Crystallography Open Database"}, "ground_state": {"method": "r²SCAN", "program": "our DFT code", "energy_above_hull_meV_per_atom": 6, "magnetic_order": "none"}, "notes_on_the_results": {"notes": ["Within 1.5 eV of the Fermi level the density of states, per eV and atom and averaged over about 0.1 eV, is highest (0.73) at +1.05 eV. It stays above half of that from +0.83 to +1.38 eV. Within 1.5 eV of the Fermi level it is lowest (0.028) at −0.10 eV.", "The rest of the states lies in shells that aren't named, such as most elements' outer s, or in no orbital, as between the atoms. At the Fermi level it is so large that the named shells are a poor description. Most metals' empty p shells aren't projected on, so their neighbours' counts and shares take in part of that weight.", "The remaining notes are on the crystal's structure and ground state.", "Its volume ends 5% larger than in the measured structure from which it began, which is beyond the usual error.", "Learned potentials relaxed some other structures of this formula and put them higher, and DFT didn't calculate them, so one may still be lower."]}, "run_times": {"this_property": ["Our DFT code, r²SCAN single point with density of states (4 atoms, 9×9×9 k-mesh, 17×17×17 k-mesh for the density of states): 9 s on 4 vCPUs (AMD EPYC)."]}}